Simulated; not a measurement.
{"formula": "Sr10Si6F", "space_group": "I-42m", "property": "electric field gradients and quadrupole couplings", "method": {"name": "r²SCAN", "program": "dft", "known_error": "In our tests on 74 crystals, none a known magnet or with a U, 83 quadrupole couplings lay typically 10% from the measured ones, but small ones can be far off, and in four salts with nearly degenerate d orbitals Fe's Mössbauer splittings were mostly 1.6 to 3 times too large."}, "notes": ["The gradients are for atoms at rest. Vzz is the tensor's principal value of largest size. A coupling is the size of eQVzz/h, for the isotope's tabulated quadrupole moment Q (Stone, IAEA, INDC(NDS)-0833, 2021). A site's number counts its element's sites in the structure's order.", "The gradients are those of the magnetic state, whose order, uneven filling of the orbitals or slight distortion can give a site a gradient or an asymmetry that the structure's symmetry forbids. Where it makes a site's atoms differ, the largest is given. An NQR line leaves out the hyperfine field of that order, which would split it."], "caution": "Some of these results are doubtful; see the notes after them.", "structure": {"cell": {"a": 8.056, "c": 15.779}, "sites": [["Sr", "4d", 0, 0.5, 0.25], ["Sr", "8i", 0.1691, 0.1691, 0.1004], ["Sr", "8i", 0.18, 0.18, 0.3905], ["Si", "4c", 0, 0.5, 0], ["Si", "8i", 0.1065, 0.1065, 0.7488], ["F", "2a", 0, 0, 0]], "relaxed_in": "r²SCAN", "starting_structure": "a guess, made by putting other elements into another crystal's structure, and relaxing or resizing it with learned potentials"}, "values": {"sites": {"Sr1": {"Vzz_1e21_V_per_m2": 6.57, "asymmetry": 0.0, "Vzz_axis": "along c", "isotope": "87Sr", "quadrupole_coupling_size_MHz": 48.5, "highest_NQR_line_MHz": 8.08}, "Sr2": {"Vzz_1e21_V_per_m2": 1.34, "asymmetry": 0.57, "Vzz_axis": "at 79° to its shortest bond (to F)", "isotope": "87Sr", "quadrupole_coupling_size_MHz": 9.86, "highest_NQR_line_MHz": 1.6}, "Sr3": {"Vzz_1e21_V_per_m2": 5.03, "asymmetry": 0.14, "Vzz_axis": "towards a neighbouring Si", "isotope": "87Sr", "quadrupole_coupling_size_MHz": 37.1, "highest_NQR_line_MHz": 6.17}, "Si1": {"Vzz_1e21_V_per_m2": -2.21, "asymmetry": 0.17}, "Si2": {"Vzz_1e21_V_per_m2": -2.13, "asymmetry": 0.9}, "F": {"Vzz_1e21_V_per_m2": 0.8, "asymmetry": 0.0}}}, "ground_state": {"method": "r²SCAN", "program": "dft", "energy_above_hull_meV_per_atom": 4, "magnetic_order": "ferromagnetic", "kind_of_order_is_decided_in_this_method": false}, "notes_on_the_results": {"notes": ["At Si1, Si2 and F, a coarser mesh of k-points may change the gradient by up to a quarter, or by 0.04 × 10²¹ V/m² where it is small.", "Where the asymmetry is near 1, Vzz's sign and axis say little.", "The remaining notes are on the crystal's structure and ground state.", "The magnetic order is undecided, since a rougher run with opposed spins, which are slight within the atomic spheres, ended near or below parallel spins and wasn't followed up. DFT often gives a metal weak moments that the real one lacks, so this one's may not be real."]}, "run_times": {"this_property": ["r²SCAN single point with electric field gradients, 2 runs (17 atoms, spin-polarised): 64 s (200 k-points) and 3.2 min (392 k-points) on 16 vCPUs."]}}